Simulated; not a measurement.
{"formula": "Li4Re3O8", "space_group": "R-3m", "property": "relaxed structure and formation energy", "method": {"name": "r²SCAN", "program": "our DFT code", "known_error": "On oxides and halides in our tests, it missed measured formation enthalpies by 0.07 eV per atom and volumes by 1% on average. Its competing phases and elements may have used any of our builds. Put on one zero, their energies agreed within 0.13 meV per atom in nine of ten, but about one magnetic run in fifty ended in another state."}, "notes": ["A learned potential took the relaxation's first steps, and DFT finished it. No distortion of lower symmetry was looked for, except any that an order of spins or orbitals brings, so the crystal may be unstable against one.", "The values with spin–orbit coupling rest on a further run, with no atom moved and the spins started along c. All the others leave it out. In our tests on six compounds, our DFT code and VASP differed by 0.01 eV per atom on average in the coupling's effect on the formation energy.", "The hull is built from a list of measured and predicted phases of these elements, in the same method. Most of those were relaxed by a learned potential and then loosely by DFT, which in a few left the potential's cell as it was.", "In our tests the cohesive energies of 22 transition metals missed by 0.4 eV per atom on average, and a compound carries its elements' errors in proportion.", "A label such as Li1 counts that element's sites, in the structure's order.", "The formation energy is relative to bcc Li, hcp Re and O₂ molecules.", "Our list of phases has no other structure of this formula, so none was compared.", "Its gap is called direct or indirect in the zone of the magnetic cell, which is twice as large as the crystal's primitive cell and folds its bands.", "With spin–orbit coupling a gap in r²SCAN is usually too narrow, so it needn't be nearer the real one than the gap without.", "The magnetic orders were compared without spin–orbit coupling, which is strong on Re, and can change which is lowest.", "r²SCAN can choose the wrong magnetic order, or give one to a crystal that really has none."], "caution": "Some of these results are doubtful; see the notes after them.", "structure": {"cell": {"a": 5.688, "c": 32.018}, "sites": [["Li", "3a", 0, 0, 0], ["Li", "3b", 0, 0, 0.5], ["Li", "6c", 0, 0, 0.1742], ["Li", "6c", 0, 0, 0.2442], ["Li", "6c", 0, 0, 0.3139], ["Re", "18h", 0.1478, 0.8522, 0.584], ["O", "6c", 0, 0, 0.114], ["O", "6c", 0, 0, 0.3715], ["O", "18h", 0.1627, 0.8373, 0.4572], ["O", "18h", 0.1639, 0.8361, 0.95]], "relaxed_in": "r²SCAN", "before_relaxation": {"source": "a guess, made by putting other elements into another crystal's structure, and relaxing or resizing it with learned potentials", "space_group": "R-3m", "cell": {"a": 5.67, "c": 32.09}, "sites": [["Li", "3a", 0, 0, 0], ["Li", "3b", 0, 0, 0.5], ["Li", "6c", 0, 0, 0.1743], ["Li", "6c", 0, 0, 0.2445], ["Li", "6c", 0, 0, 0.3146], ["Re", "18h", 0.1483, 0.8517, 0.5834], ["O", "6c", 0, 0, 0.1147], ["O", "6c", 0, 0, 0.372], ["O", "18h", 0.1643, 0.8357, 0.4571], ["O", "18h", 0.1636, 0.8364, 0.9494]]}}, "values": {"formation_energy_eV_per_atom": -1.883, "energy_above_hull_meV_per_atom": 33, "cohesive_energy_eV_per_atom": 5.33, "band_gap_eV": 0.93, "gap_is_direct": true, "least_direct_gap_eV": 0.93, "density_g_per_cm3": 7.93, "volume_Å3_per_atom": 9.97, "magnetic_order": "antiferromagnetic", "kind_of_order_is_decided_in_this_method": true, "net_moment_μB_per_formula_unit": 0.0, "formation_energy_with_spin_orbit_eV_per_atom": -1.867, "band_gap_with_spin_orbit_eV": 0.78, "dimensions_of_bonding": 3, "is_polar": false, "nearest_neighbours_Å": {"Li–O": 1.84, "Re–O": 2.02}, "neighbours": {"Li1": "6 O at 2.27 Å [LiO₆ octahedron, angles 76 to 104°]", "Li2": "6 O at 2.11 Å [LiO₆ octahedron, angles 82 to 98°]", "Li3": "4 O (1 at 1.93 and 3 at 2.03 Å) [LiO₄, with angles of 92 and 124°]", "Li4": "6 O (3 at 2.02 and 3 at 2.09 Å) [LiO₆ octahedron]", "Li5": "4 O (1 at 1.84 and 3 at 1.94 Å) [LiO₄ tetrahedron, angles 97 to 120°]", "Re": "6 O (4 at 2.02, 1 at 2.04 and 1 at 2.08 Å) and 2 Re at 2.52 Å [ReO₆ octahedron, angles 79 to 103°]", "O1 and O2": "1 Li at 1.84 to 1.93 Å and 3 Re at 2.04 to 2.08 Å", "O3": "3 Li (1 at 2.02, 1 at 2.03 and 1 at 2.11 Å) and 2 Re at 2.02 Å", "O4": "3 Li (1 at 1.94, 1 at 2.09 and 1 at 2.27 Å) and 2 Re at 2.02 Å"}, "shortest_distances_of_other_pairs_Å": {"Li–Li": 2.23, "Li–Re": 2.86}, "lowest_mixture_of_other_formulas": [{"formula": "Li3Re3O8", "space_group": "R3m", "share_of_atoms": 0.679, "formation_energy_eV_per_atom": -1.903, "structure_is_from": "our own calculations"}, {"formula": "Li5ReO6", "space_group": "C2/m", "share_of_atoms": 0.291, "formation_energy_eV_per_atom": -2.145, "structure_is_from": "the Materials Project"}, {"formula": "Re", "share_of_atoms": 0.03}], "energy_above_that_mixture_meV_per_atom": 33}, "notes_on_the_results": {"notes": ["Through their 6 O, Li1 and Li2 each share edges with 6 Re, and corners with 12 Li (Li–O–Li 105 to 173°). Through their 4 O, Li3 and Li5 each share a face with 1 Li, and corners with 3 Li (Li–O–Li 105 to 106°) and 9 Re. Through its 6 O, Li4 shares faces with 2 Li, edges with 6 Re, and corners with 6 Li (Li–O–Li 172 to 173°). Through its 6 O, Re shares edges with 4 Li and 4 Re, and corners with 6 Li.", "The relaxed crystal is itself among the listed phases, one built by analogy with a form of Li₄Mo₃O₈.", "In its magnetic order, a distortion strains the crystal by up to 0.5% and shifts atoms by up to 0.03 Å, which is averaged out in the structure that is given.", "Its band edges weren't searched for again with spin–orbit coupling, so its gap with that may be too wide.", "Without a U, the gap in r²SCAN of a compound with moments on an open d shell can be several times too narrow."]}, "run_times": {"relaxation_and_ground_state": ["The learned potential PET-MAD, first guess at the structure, which DFT may not use (30 atoms): 16 s on 4 vCPUs (AMD EPYC).", "Our DFT code, r²SCAN single point, 2 runs (30 atoms): 7 s (64 k-points, light settings) and 23 s (32 k-points, spin-polarised) on 4 vCPUs (Intel Xeon).", "Our DFT code, r²SCAN single point, 21 runs (spin-polarised): from 8 s (30 atoms, 98 k-points, light settings) to 92 s (60 atoms, 72 k-points) on 16 vCPUs (Intel Xeon), summing to 9.0 min.", "Our DFT code, r²SCAN relaxation, 5 runs: from 13 s (30 atoms, 196 k-points, 2 steps) to 2.9 min (60 atoms, 36 k-points, spin-polarised, 9 steps) on 16 vCPUs (Intel Xeon), summing to 4.3 min.", "Our DFT code, r²SCAN single point, with its SCF unconverged (60 atoms, 64 k-points, spin-polarised, light settings): 9.0 min on 16 vCPUs (Intel Xeon).", "Our DFT code, r²SCAN single point (60 atoms, 64 k-points, spin-polarised, light settings): 5.1 min on 32 vCPUs (Intel Xeon).", "Our DFT code, r²SCAN single point with band energies, 3 runs (60 atoms, spin-polarised): from 50 s (24 k-points, bands at 9 k-points) to 3.5 min (72 k-points, bands at 101 k-points) on 16 vCPUs (Intel Xeon), summing to 5.8 min.", "Our DFT code, r²SCAN+SOC single point with band energies (60 atoms, 24 k-points, bands at 9 k-points): 1.8 min on 16 vCPUs (Intel Xeon).", "Together these used 11 vCPU-hours."]}}